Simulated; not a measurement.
{"formula": "Ba2Ag(BO3)2", "space_group": "C2/m", "property": "dielectric response", "method": {"name": "r²SCAN finite displacements for the vibrations and the Born charges, by forces and Berry phases, and HSE06 perturbation theory for the electronic permittivity, at 0 K, in its magnetic order and averaged over that order's domains", "program": "dft", "known_error": "In our tests of this method on magnetic insulators in which HSE06 gave a value, most of them with a U, the electronic permittivity was typically 5% from the measured one (12 crystals, whose mean errors reached 10%), and the static one typically 7% (15, many measured at room temperature, whose mean errors reached 21%), but no tested crystal had a moment on a 4d or 5d metal."}, "notes": ["Perturbation theory here doesn't take r²SCAN with spin, so the electronic permittivity is HSE06's, on the same structure.", "The indices and the reflectance, at normal incidence, hold well below the gap and above the vibrations, and the polarisability is by Clausius and Mossotti's relation. A single permittivity is a mean over directions, and the single index and the reflectance follow from the mean electronic permittivity. The principal indices are listed lowest first, and the birefringence is their spread.", "Tensors have x along a and y in the plane of a and b, and a Born tensor is that of the atom at its site's listed position, with a row for each direction of the field. An element's sites are numbered in the structure's order.", "The listed frequencies are harmonic, at Γ and transverse, with each degenerate set given once. Stability away from Γ wasn't calculated.", "The remaining notes are on the crystal's structure and ground state.", "r²SCAN can choose the wrong magnetic order, or give one to a crystal that really has none."], "caution": "Some of these results are doubtful; see the notes after them.", "values": {"static_permittivity": 10.2, "electronic_permittivity": 4.15, "ionic_permittivity": 6.07, "refractive_index": 2.04, "principal_refractive_indices": [1.765, 1.876, 2.411], "birefringence": 0.646, "reflectance_below_the_gap": 0.117, "electronic_polarisability_Å3_per_formula_unit": 19.3, "static_permittivity_tensor": [[9.53, 0, -0.81], [0, 12.4, 0], [-0.81, 0, 8.76]], "electronic_permittivity_tensor": [[3.12, 0, -0.05], [0, 5.82, 0], [-0.05, 0, 3.51]], "born_charges_e": [{"site": "Ag", "mean": 1.66, "tensor": [[0.74, 0, -0.17], [0, 2.37, 0], [-0.31, 0, 1.86]]}, {"site": "Ba", "mean": 2.73, "tensor": [[2.73, 0, 0.13], [0, 2.53, 0], [0.15, 0, 2.94]]}, {"site": "B", "mean": 2.29, "tensor": [[2.6, 0, 0.72], [0, 3.97, 0], [-0.08, 0, 0.29]]}, {"site": "O1", "mean": -1.96, "tensor": [[-2.33, 0, -0.5], [0, -2.05, 0], [-0.06, 0, -1.5]]}, {"site": "O2", "mean": -1.95, "tensor": [[-1.68, 0.28, -0.13], [0.64, -2.82, -0.25], [0.08, 0.14, -1.33]]}], "infrared_active_frequencies_cm-1": [105, 113, 127, 169, 171, 220, 243, 319, 376, 574, 582, 717, 910, 1131, 1292], "permittivity_that_each_adds": [0.56, 0.22, 1.14, 1.48, 0.32, 0.58, 0.68, 0.15, 0.32, 0.03, 0.02, 0.05, 0.0, 0.39, 0.15], "other_optical_frequencies_cm-1": [83, 99, 120, 134, 153, 196, 220, 276, 297, 560, 562, 759, 908, 1131, 1316], "highest_polar_longitudinal_frequency_cm-1": 1382}, "structure": {"cell": {"a": 10.589, "b": 5.175, "c": 6.362, "beta": 115.41}, "sites": [["Ag", "2a", 0, 0, 0], ["Ba", "4i", 0.1963, 0, 0.7003], ["B", "4i", 0.4809, 0, 0.2366], ["O", "4i", 0.3404, 0, 0.1605], ["O", "8j", 0.0594, 0.2729, 0.2813]], "relaxed_in": "r²SCAN", "starting_structure": "a calculated one from the Alexandria database"}, "ground_state": {"method": "r²SCAN", "program": "dft", "energy_above_hull_meV_per_atom": 0, "magnetic_order": "antiferromagnetic"}, "notes_on_the_results": {"notes": ["Of the 6.07 that the ions add to the mean permittivity, 1.48 comes from the vibration at 169 cm⁻¹ (kinetic energy 59% O, 16% Ba, 15% Ag and 10% B), 1.14 from that at 127 cm⁻¹ (43% Ba, 34% Ag and 19% O) and 0.68 from that at 243 cm⁻¹ (73% O and 13% Ag). The lowest vibration that adds 0.1 or more is at 105 cm⁻¹ (45% Ag, 38% Ba and 15% O), and adds 0.56. The polar vibrations' mean frequency, weighted by what each adds and taken over inverse squares, is 163 cm⁻¹.", "The lowest optical vibration's kinetic energy is 70% Ba and 25% O, and the highest one's 73% B and 27% O.", "Where the gap without exact exchange is narrow or closed, as it is here, HSE06's electronic permittivity can be far off.", "Whether it has a gap depends on its magnetic state, since it is a metal in at least one other that was tried.", "The structure's symmetry forbids piezoelectricity.", "For comparison, the crystal was relaxed again and calculated wholly in PBEsol, with a U of 5 eV on Ag. Its volume there is 1.7% smaller. Its gap on the k-mesh is then 0.50 eV. That gives a mean electronic permittivity of 14.29 and a static one of 20.9, with the lowest vibration at 81 cm⁻¹. That relaxation, and any run in PBEsol with phonons or Berry phases, count in this record's times, but not in its values.", "The remaining notes are on the crystal's structure and ground state.", "Without a U, the gap in r²SCAN of a compound with moments on an open d shell can be several times too narrow."]}, "run_times": {"this_property": ["r²SCAN finite-difference Γ-point phonons with their ground state (22 atoms, 140 k-points, spin-polarised): 63 min on 16 vCPUs (AMD EPYC).", "r²SCAN single point with Berry-phase polarisation, 34 runs (22 atoms, 210 k-points, spin-polarised): 24 to 92 s each on 16 vCPUs (AMD EPYC), summing to 36 min.", "HSE06 single point (22 atoms, 36 k-points, spin-polarised): 45 s on 16 vCPUs (AMD EPYC).", "HSE06 DFPT permittivity and Born charges with their ground state (22 atoms, 36 k-points, further k-points of its own for the field's response, spin-polarised): 12 min on 32 vCPUs (AMD EPYC).", "PBEsol+U single point, 4 runs (22 atoms, spin-polarised): from 10 s (18 k-points, light settings) to 21 s (36 k-points) on 4 vCPUs (AMD EPYC), summing to 61 s.", "PBEsol+U single point, 2 runs (22 atoms, spin-polarised): 23 s (140 k-points) and 28 s (144 k-points) on 16 vCPUs (AMD EPYC).", "PBEsol+U search for the lowest filling of the orbitals, 2 runs (22 atoms, 8 k-points, spin-polarised, light settings): 7 to 10 s each on 4 vCPUs (AMD EPYC).", "PBEsol+U relaxation (22 atoms, 64 k-points, spin-polarised, 7 steps): 28 s on 16 vCPUs (AMD EPYC).", "PBEsol+U single point with band energies, 3 runs (22 atoms, 140 k-points, spin-polarised): from 17 s (bands at 15 k-points) to 38 s (bands at 227 k-points) on 16 vCPUs (AMD EPYC), summing to 81 s.", "PBEsol+U DFPT Γ-point phonons, permittivity and Born charges with their ground state (22 atoms, 140 k-points, spin-polarised): 73 min on 32 vCPUs (AMD EPYC).", "Together these used 72 vCPU-hours."]}}